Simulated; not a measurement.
{"formula": "Ca4TiN4", "space_group": "P-1", "property": "electric field gradients and quadrupole couplings", "method": {"name": "r²SCAN", "program": "dft", "known_error": "In our tests on 74 crystals, 83 quadrupole couplings of various elements lay typically 10% from the measured ones, and within 25% four times in five, though small ones can be far off."}, "notes": ["The gradients are for atoms at rest. Vzz is the tensor's principal value of largest size. A coupling is the size of eQVzz/h, for the isotope's tabulated quadrupole moment Q (Stone, IAEA, INDC(NDS)-0833, 2021). A site's number counts its element's sites in the structure's order.", "The remaining notes are on the crystal's structure and ground state.", "The gap in r²SCAN is typically 20 to 30% too narrow, by our tests."], "caution": "Some of these results are doubtful; see the notes after them.", "values": {"sites": {"Ca1": {"Vzz_1e21_V_per_m2": -3.22, "asymmetry": 0.57, "isotope": "43Ca", "quadrupole_coupling_size_MHz": 3.17, "highest_NQR_line_MHz": 0.657}, "Ca2": {"Vzz_1e21_V_per_m2": 5.67, "asymmetry": 0.5, "isotope": "43Ca", "quadrupole_coupling_size_MHz": 5.6, "highest_NQR_line_MHz": 1.17}, "Ca3": {"Vzz_1e21_V_per_m2": -5.27, "asymmetry": 0.61, "isotope": "43Ca", "quadrupole_coupling_size_MHz": 5.2, "highest_NQR_line_MHz": 1.07}, "Ca4": {"Vzz_1e21_V_per_m2": 5.91, "asymmetry": 0.22, "isotope": "43Ca", "quadrupole_coupling_size_MHz": 5.83, "highest_NQR_line_MHz": 1.24}, "Ti": {"Vzz_1e21_V_per_m2": -3.56, "asymmetry": 0.44, "isotope": "49Ti", "quadrupole_coupling_size_MHz": 21.2, "highest_NQR_line_MHz": 4.46}, "N1": {"Vzz_1e21_V_per_m2": -1.37, "asymmetry": 0.99, "isotope": "14N", "quadrupole_coupling_size_MHz": 0.68, "highest_NQR_line_MHz": 0.677}, "N2": {"Vzz_1e21_V_per_m2": -2.61, "asymmetry": 0.79, "Vzz_axis": "towards a neighbouring Ti", "isotope": "14N", "quadrupole_coupling_size_MHz": 1.29, "highest_NQR_line_MHz": 1.22}, "N3": {"Vzz_1e21_V_per_m2": -1.47, "asymmetry": 0.32, "Vzz_axis": "at 28° to its shortest bond (to Ti)", "isotope": "14N", "quadrupole_coupling_size_MHz": 0.729, "highest_NQR_line_MHz": 0.606}, "N4": {"Vzz_1e21_V_per_m2": -2.14, "asymmetry": 0.33, "Vzz_axis": "at 17° to its shortest bond (to Ti)", "isotope": "14N", "quadrupole_coupling_size_MHz": 1.06, "highest_NQR_line_MHz": 0.878}}}, "structure": {"cell": {"a": 5.972, "b": 6.008, "c": 8.957, "alpha": 71.68, "beta": 79.55, "gamma": 67.97}, "sites": [["Ca", "2i", 0.2287, 0.4204, 0.3231], ["Ca", "2i", 0.2358, 0.9542, 0.1063], ["Ca", "2i", 0.2611, 0.7703, 0.5188], ["Ca", "2i", 0.2706, 0.5191, 0.9273], ["Ti", "2i", 0.284, 0.1523, 0.7435], ["N", "2i", 0.0295, 0.2916, 0.8898], ["N", "2i", 0.1186, 0.1674, 0.5718], ["N", "2i", 0.482, 0.3649, 0.696], ["N", "2i", 0.487, 0.824, 0.8639]], "relaxed_in": "r²SCAN", "starting_structure": "a measured one from the Crystallography Open Database"}, "ground_state": {"method": "r²SCAN", "program": "dft", "energy_above_hull_meV_per_atom": 0, "magnetic_order": "none"}, "notes_on_the_results": {"notes": ["By Löwdin's projections, N2's p orbital along the axis of Vzz holds 1.46 electrons, and the two across it 1.43 each on average; N3's p orbital along the axis of Vzz holds 1.45 electrons, and the two across it 1.44 each on average; N4's p orbital along the axis of Vzz holds 1.45 electrons, and the two across it 1.43 each on average. These counts move charge from anions to cations, so they compare only between sites with like neighbours, and to about 0.03 electron. So small an imbalance says little about the gradient.", "Where the asymmetry is near 1, Vzz's sign and axis say little."]}, "run_times": {"this_property": ["r²SCAN single point with electric field gradients (18 atoms, 144 k-points): 6 s on 16 vCPUs (AMD EPYC).", "r²SCAN single point (18 atoms, 144 k-points): 26 s on 16 vCPUs (AMD EPYC).", "Together these used 8.5 vCPU-minutes."]}}